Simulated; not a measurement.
{"formula": "BiInIrO6", "space_group": "P-31c", "property": "lattice thermal conductivity", "of": {"temperature_K": 300}, "method": {"name": "the phonons' Boltzmann equation with three-phonon, four-phonon and isotope scattering but none by electrons or spins, and wave-like tunnelling between branches, on forces from r²SCAN", "program": "The DFT code, phono3py 4.13 and FourPhonon 1.3, with our own scripts for the force constants", "known_error": "In our test of r²SCAN near 300 K on 44 crystals that are bonded in three dimensions, it lay typically 13% above single crystals' measured values and 50% above polycrystals', and one in ten was off by a factor of 2. None of those was a metal or a magnet, or held hydrogen."}, "notes": ["The crystal is taken as perfectly ordered, and any mixing of its elements on one kind of site, as in a solid solution, would usually lower the conductivity, and greatly if their masses differ widely.", "The conductivity is a mean over directions, for the perfect lattice as it is at 0 K, whether or not that survives to this temperature.", "The force constants were fitted to the forces in 40 randomly displaced supercells, without the long-range forces of Born charges, which need a gap.", "In r²SCAN the crystal has no gap, or one of under 0.1 eV. Heat that electrons carry, which is most of a good metal's, is left out, and so is their scattering of phonons. In our test, InAs, InSb and black phosphorus, whose calculated gaps are under 0.1 eV, came within 13% of their measured conductivities. Cu, TiC and θ-TaN came within 15% of the lattice's part in published calculations that have that scattering, but W was 4 times as high. Al was about 2 to 3.5 times as high as published even without it. TiN, HfN, TaC and NbC, which were checked for their high values, were 4 to 9 times as high as published lattice parts.", "The strongest bonds set the cubic forces' share, which says little of a loosely held atom.", "The carriers' medians are weighted by the heat that each mode carries, and that of the free path needn't be the product of the other two. These medians follow whichever modes still carry the heat, so more scattering can raise them.", "Branches are counted from the lowest at each wavevector.", "The phonons' mesh has 405 wavevectors, and a listed mode's share of the heat is that of all its equivalent wavevectors together. The modes nearest Γ also stand for the longer waves that the mesh misses, so their shares, and those of the lowest frequencies, depend on the mesh.", "Tunnelling between branches is in the conductivity, and is left out of the shares of the heat and of the medians.", "The heat capacity and the diffusivity too are the vibrations' alone.", "The supercells' electrons are smeared by 0.2 eV, which weakens any anomaly that comes from the Fermi surface.", "Wavevectors q are in the reciprocal axes of the conventional cell.", "The vibrations are calculated without spin–orbit coupling, which can shift them with such heavy atoms.", "The remaining notes are on the crystal's structure and ground state.", "Without a U, r²SCAN can turn an insulating oxide or halide with moments into a metal.", "The magnetic orders were compared without spin–orbit coupling, which is strong on Ir, and can change which is lowest.", "r²SCAN can give a metal moments that are too large, or that the real one lacks, and can choose the wrong order."], "caution": "Some of these results are doubtful; see the notes after them.", "structure": {"cell": {"a": 5.416, "c": 9.487}, "sites": [["Bi", "2b", 0, 0, 0], ["In", "2c", "1/3", "2/3", 0.25], ["Ir", "2d", "2/3", "1/3", 0.25], ["O", "12i", 0.0308, 0.3784, 0.6357]], "relaxed_in": "r²SCAN", "starting_structure": "a calculated one from the Alexandria database"}, "values": {"conductivity_W_per_m_K": 1.8, "conductivity_by_axis_W_per_m_K": {"a": 1.8, "b": 1.8, "c": 1.8}, "isotopically_pure_conductivity_W_per_m_K": 1.8, "conductivity_in_100_nm_grains_W_per_m_K": 1.6, "conductivity_by_axis_within_one_100_nm_grain_W_per_m_K": {"a": 1.6, "b": 1.6, "c": 1.7}, "frequency_below_which_heat_is_carried_in_100_nm_grains_cm-1": {"50%": 57, "90%": 299}, "percent_of_heat_by_the_lowest_three_branches_in_100_nm_grains": 52, "lattice_thermal_diffusivity_mm2_per_s": 0.72, "isochoric_heat_capacity_MJ_per_m3_K": 2.47, "heat_carriers": {"median_free_path_nm": 5.7, "median_speed_km_per_s": 1.9, "median_lifetime_ps": 4.0, "percent_of_heat_capacity_that_carries_half_the_heat": 2.1}, "frequency_below_which_heat_is_carried_cm-1": {"50%": 49, "90%": 286}, "percent_of_heat_by_frequency_cm-1": {"0 to 50": 50, "50 to 100": 25, "100 to 150": 5, "150 to 200": 4, "200 to 250": 4, "250 to 300": 3, "300 to 350": 1, "350 to 400": 1, "400 to 450": 2, "over 450": 4}, "percent_of_heat_by_branch": {"1": 24, "2": 16, "3": 17, "4": 5, "5": 5, "6": 2, "7 to 54": 30}, "modes_that_carry_the_most_heat": [{"branch": 1, "at": "q = (1/9, 0, 1/5)", "equivalent_wavevectors": 12, "frequency_cm-1": 22, "speed_km_per_s": 2.1, "lifetime_ps": 26, "percent_of_heat": 6.8}, {"branch": 3, "at": "q = (1/9, 0, 0)", "equivalent_wavevectors": 6, "frequency_cm-1": 40, "speed_km_per_s": 4.7, "lifetime_ps": 8.0, "percent_of_heat": 5.9}, {"branch": 3, "at": "q = (1/9, 0, 1/5)", "equivalent_wavevectors": 12, "frequency_cm-1": 48, "speed_km_per_s": 3.8, "lifetime_ps": 4.7, "percent_of_heat": 3.8}, {"branch": 2, "at": "q = (1/9, 0, 1/5)", "equivalent_wavevectors": 12, "frequency_cm-1": 27, "speed_km_per_s": 2.5, "lifetime_ps": 11, "percent_of_heat": 3.6}, {"branch": 1, "at": "q = (1/9, 0, 0)", "equivalent_wavevectors": 6, "frequency_cm-1": 18, "speed_km_per_s": 2.1, "lifetime_ps": 23, "percent_of_heat": 3.3}, {"branch": 1, "at": "q = (1/9, 0, 2/5)", "equivalent_wavevectors": 12, "frequency_cm-1": 32, "speed_km_per_s": 1.9, "lifetime_ps": 13, "percent_of_heat": 2.2}, {"branch": 2, "at": "q = (1/9, 0, 0)", "equivalent_wavevectors": 6, "frequency_cm-1": 23, "speed_km_per_s": 2.7, "lifetime_ps": 8.9, "percent_of_heat": 2.1}, {"branch": 5, "at": "q = (1/9, 0, 2/5)", "equivalent_wavevectors": 12, "frequency_cm-1": 62, "speed_km_per_s": 3.0, "lifetime_ps": 4.3, "percent_of_heat": 1.7}], "heat_capacity_weighted_anharmonic_linewidth_percent_of_frequency": 3.3, "cubic_forces_at_classical_thermal_displacements_percent_of_harmonic": 16, "four_phonon_percent_of_heat_carrying_phonons_scattering": 15, "tunnelling_percent_of_conductivity": 21}, "ground_state": {"method": "r²SCAN", "program": "dft", "energy_above_hull_meV_per_atom": 60, "magnetic_order": "antiferromagnetic"}, "notes_on_the_results": {"notes": ["The forces are those of the antiferromagnetic state that was calculated, at 0 K. Its spins then have less symmetry than the crystal, so the fit averages the force constants over their domains, and misses the harmonic forces by 2.5%. Heat that the spins carry is left out, and so is their scattering of phonons. That scattering would lower the lattice's part, above all where the spins are disordered.", "The conductivity would be 16% higher without four-phonon scattering, and unchanged in the relaxation-time approximation.", "Our own correction for the longest sound waves, which phono3py's mesh samples poorly, gives 9% of the conductivity.", "The grains' walls are taken to scatter every phonon. The conductivity in grains includes 0.37 W/(m K) of tunnelling, which was calculated again with the walls' scattering added to the modes' widths. The values by axis within one grain include tunnelling.", "Tunnelling isn't calculated again for the mean values without four-phonon scattering and with one isotope of each element, but is held at 0.37 W/(m K).", "By the fitted force constants, the lowest optical mode at Γ is 69 cm⁻¹, moving the atoms mostly perpendicular to c, with 98% of its kinetic energy on Bi; and the lowest mode of the waves that double the cell, at M, is 21 cm⁻¹, with 46% of its kinetic energy on Bi, 42% on In and 11% on O. Under 40 cm⁻¹ the fit can be off by tens of cm⁻¹, and can hide a weak instability. A mode can be low because its atoms are heavy, so these shares needn't show which atom is held most loosely.", "A separate calculation of its harmonic spectrum, by frozen waves, found no imaginary mode at its own wavevectors.", "The remaining notes are on the crystal's structure and ground state.", "A non-collinear magnetic order, of which none was calculated, is likely to be lower.", "Spin–orbit coupling takes the ground state's density of states at the Fermi level from 0.04 to 0.10 per eV per atom."]}, "run_times": {"this_property": ["Drawing of randomly displaced supercells: 4 s on 4 vCPUs (AMD EPYC).", "r²SCAN single point, 42 runs (spin-polarised): from 1.8 min (108 atoms, 18 k-points) to 5.2 min (108 atoms, 48 k-points) on 16 vCPUs (AMD EPYC), summing to 2.7 h.", "r²SCAN single point, 2 runs (180 atoms, 32 k-points, spin-polarised): 6.1 min each on 32 vCPUs (AMD EPYC).", "phono3py and FourPhonon, phonon Boltzmann transport with three-phonon scattering and randomly sampled four-phonon processes, after a fit of force constants to given forces (18 atoms, 405 three-phonon q-points): 3.4 min on 16 vCPUs (AMD EPYC).", "Together these used 51 vCPU-hours."]}}